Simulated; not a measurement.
{"formula": "Pb", "space_group": "Fm-3m", "property": "the elastic constants, and the bulk, shear and Young's moduli", "method": {"name": "small strains, starting from the crystal as relaxed in rev-vdW-DF2", "program": "VASP 6.6.1", "run_in": "rev-vdW-DF2", "as_run": ["VASP strained the relaxed crystal, in rev-vdW-DF2."], "in_general": "The cell is strained slightly along each independent direction, its atoms are relaxed, and the elastic constants are read from the stresses, in the ground state's own method and magnetic order. The moduli are Hill's means for a dense polycrystal at 0 K. They say how a perfect crystal gives at first, and nothing of when it yields or breaks. Our DFT code, VASP or ABINIT gives the forces and stresses, and our own scripts fit the constants to them. Outside our DFT code they also relax the atoms, and they correct VASP's stress for its cutoff."}, "notes": ["VASP strained the relaxed crystal, in rev-vdW-DF2."], "caution": "Some of these results are doubtful; see the notes after them.", "structure": {"cell": {"a": 4.995}, "sites": [["Pb", "4a", 0, 0, 0]], "relaxed_in": "rev-vdW-DF2", "starting_structure": "a measured one from the Crystallography Open Database"}, "values": {"bulk_modulus_in_GPa": 43, "shear_modulus_in_GPa": 12, "Young's_modulus_in_GPa": 33}, "notes_on_the_results": {"notes": ["Elastic constants in GPa (atoms relaxed under strains of about 2%): C₁₁ = 51.1, C₁₂ = 39.1, C₄₄ = 18.8.", "A polycrystal, by Hill's mean: bulk modulus 43.1 GPa, shear modulus 11.9 GPa, Young's modulus 32.7 GPa, Poisson's ratio 0.37. The crystal is so anisotropic that the mean is only a rough guide, since Reuss's and Voigt's bounds put the shear modulus between 10.1 and 13.7 GPa."]}, "run_times": {"this_calculation": ["The learned potential PET-OMat, finite-difference Hessian to precondition DFT's relaxation, 2 runs (1 atom): 1 s each on 4 vCPUs (AMD EPYC).", "VASP, rev-vdW-DF2 relaxation in a fixed cell for the elastic constants, 2 runs (1 atom, 23×23×23 k-mesh, 1 step): 57 to 59 s each on 16 vCPUs (AMD EPYC).", "Together these used 31 vCPU-minutes."]}}